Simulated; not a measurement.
{"formula": "ErMn12", "space_group": "I-4m2", "property": "Bader charges", "method": {"name": "r²SCAN, with Bader's analysis of the density", "program": "our DFT code", "known_error": "In our tests on ten compounds of lanthanides with 4f in the core, our DFT code's charge on the lanthanide was 0.03 to 0.08 e higher than VASP's, and no other element's differed by more."}, "notes": ["Sites are numbered by element in the order of the structure's list, and are given only where an element's atoms differ by 0.05 e or more.", "A Bader charge is not an oxidation state: in a salt it's usually smaller, and in an alloy it also counts how the atoms share the space.", "Our own script averages the atoms' charges, and gives any maximum of the density on a bond between two like atoms of a non-metal or metalloid to those atoms.", "Electrons between the atoms, as in an electride, count as an atom's unless the density has a maximum there.", "The remaining notes are on the crystal's structure and ground state.", "Er is calculated as trivalent, with its 4f electrons held in the core, so their moment and levels are left out. Its PAW file is pslibrary's, regenerated with an added f projector that was set by agreement with VASP.", "A non-collinear magnetic order, of which none was calculated, may be lower.", "r²SCAN can give a metal moments that are too large, or that the real one lacks, and can choose the wrong order.", "r²SCAN's large moments on Mn made several metals' volumes over 5% too large in our tests."], "caution": "The crystal's structure or ground state is in some doubt; see the notes after the results.", "structure": {"cell": {"a": 9.032, "c": 5.027}, "sites": [["Er", "2a", 0, 0, 0], ["Mn", "8h", 0.2464, 0.7464, 0.25], ["Mn", "8i", 0.2227, 0, 0.5275], ["Mn", "8i", 0.3515, 0, 0.0357]], "relaxed_in": "r²SCAN", "starting_structure": "a measured one from the Crystallography Open Database"}, "values": {"mean_charges_e": {"Er": 1.56, "Mn": -0.13}, "charges_of_unlike_sites_e": {"Mn1": -0.25, "Mn2": -0.19, "Mn3": 0.05}, "mean_basin_volumes_Å3": {"Er": 16.6, "Mn": 15.7}}, "ground_state": {"method": "r²SCAN", "program": "our DFT code", "energy_above_hull_meV_per_atom": 16, "magnetic_order_without_4f_moments": "antiferromagnetic", "kind_of_order_is_decided_in_this_method": false}, "notes_on_the_results": {"notes": ["The remaining notes are on the crystal's structure and ground state.", "Its volume ends 19% larger than in the measured structure from which it began, which is beyond the usual error.", "The crystal's relaxation began in space group I4/mmm with 13 atoms in the primitive cell, and didn't keep that symmetry.", "The magnetic order is undecided, since the runs disagree on how the lowest states rank.", "Against the structure on which the magnetic orders were first compared, the lowest one's relaxation strains the crystal by up to 1.9% and shifts atoms by up to 0.18 Å."]}, "run_times": {"this_property": ["Our DFT code, r²SCAN single point with Bader charges (26 atoms, 250 k-points, spin-polarised): 97 s on 16 vCPUs (AMD EPYC)."]}}